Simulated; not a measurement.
{"formula": "Tl3PuCl6", "space_group": "P2_1/c", "property": "relaxed structure and formation energy", "method": {"name": "r²SCAN+U (U = 1 eV on Pu)", "program": "dft", "known_error": "On 18 oxides and halides of Np and Pu in our tests, each left out of the fit of its elements' energies, it missed measured formation enthalpies by 0.04 eV per atom on average, but, partly against estimated enthalpies, it put some halides 0.05 to 0.27 too low."}, "notes": ["A learned potential took the relaxation's first steps, and DFT finished it. No distortion of lower symmetry was looked for, except any that an order of spins or orbitals brings, so the crystal may be unstable against one.", "The values with spin–orbit coupling rest on a further run, with no atom moved and the spins started along c. All the others leave it out.", "The hull is built from a list of measured and predicted phases of these elements, in the same method. Most of those were relaxed by a learned potential and then loosely by DFT, which in a few left the potential's cell as it was.", "The energies of the metals with a U, and of O₂, F₂ and Cl₂, each have a shift that is fitted to measured formation enthalpies.", "The density takes Pu's mass number as 244.", "A label such as Tl1 counts that element's sites, in the structure's order.", "The formation energy is relative to hcp Tl, Pu's fitted energy and Cl₂'s fitted energy.", "Our list of phases has no other structure of this formula, so none was compared.", "The moments on plutonium are the spins alone, without the orbital moment, which opposes the spin and is usually as large or larger. The real moments on plutonium, and their order, may be quite different, or they may vanish. With five 5f electrons plutonium's real moment is about 1 μB at most, and with six it is zero, so a larger spin here doesn't mean a larger real moment.", "Plutonium has no stable isotope, so this crystal is radioactive.", "The formation energy isn't corrected for spin–orbit coupling.", "In our tests on NpO₂ and PuO₂, the gap in r²SCAN+U was 0.9 to 1.4 eV too narrow (against the measured gaps in McCleskey et al., J. Appl. Phys. 113, 013515, 2013).", "With spin–orbit coupling a gap in r²SCAN+U is usually too narrow, so it needn't be nearer the real one than the gap without.", "r²SCAN+U can choose the wrong magnetic order, or give one to a crystal that really has none."], "caution": "Some of these results are doubtful; see the notes after them.", "structure": {"cell": {"a": 7.416, "b": 8.324, "c": 12.499, "beta": 121.27}, "sites": [["Tl", "2a", 0, 0, 0], ["Tl", "4e", 0.2017, 0.0805, 0.737], ["Pu", "2d", 0.5, 0, 0.5], ["Cl", "4e", 0.148, 0.1618, 0.4561], ["Cl", "4e", 0.2596, 0.7248, 0.4179], ["Cl", "4e", 0.4119, 0.0686, 0.2645]], "relaxed_in": "r²SCAN+U (U = 1 eV on Pu)", "before_relaxation": {"source": "a calculated one from the Alexandria database", "space_group": "P2_1/c", "cell": {"a": 7.575, "b": 8.258, "c": 13.06, "beta": 122.99}, "sites": [["Tl", "2a", 0, 0, 0], ["Tl", "4e", 0.2121, 0.0716, 0.7399], ["Pu", "2d", 0.5, 0, 0.5], ["Cl", "4e", 0.153, 0.1711, 0.447], ["Cl", "4e", 0.2629, 0.7235, 0.4236], ["Cl", "4e", 0.4073, 0.0652, 0.2708]]}}, "values": {"formation_energy_eV_per_atom": -1.698, "energy_above_hull_meV_per_atom": 27, "band_gap_eV": 2.03, "gap_is_direct": false, "least_direct_gap_eV": 2.04, "density_g_per_cm3": 5.39, "volume_Å3_per_atom": 32.97, "magnetic_order": "ferromagnetic", "kind_of_order_is_decided_in_this_method": false, "net_moment_μB_per_formula_unit": 5.0, "band_gap_with_spin_orbit_eV": 1.8, "dimensions_of_bonding": 3, "is_polar": false, "nearest_neighbours_Å": {"Pu–Cl": 2.72, "Tl–Cl": 3.13}, "neighbours": {"Tl1": "6 Cl (2 at 3.17, 2 at 3.18 and 2 at 3.21 Å) [TlCl₆ octahedron, angles 78 to 102°]", "Tl2": "7 Cl at 3.13 to 3.66 Å [1 more Cl at 4.26 Å]", "Pu": "6 Cl (2 at 2.72, 2 at 2.73 and 2 at 2.75 Å) [PuCl₆ octahedron]", "Cl1": "1 Pu at 2.73 Å and 4 Tl at 3.17 to 3.66 Å", "Cl2": "1 Pu at 2.75 Å and 3 Tl (1 at 3.21, 1 at 3.28 and 1 at 3.35 Å)", "Cl3": "1 Pu at 2.72 Å and 3 Tl (1 at 3.13, 1 at 3.18 and 1 at 3.24 Å)"}, "lowest_mixture_of_other_formulas": [{"formula": "Tl2PuCl5", "space_group": "Pnma", "share_of_atoms": 0.8, "formation_energy_eV_per_atom": -1.865, "structure_is_from": "Alexandria"}, {"formula": "TlCl", "space_group": "Cmcm", "share_of_atoms": 0.2, "formation_energy_eV_per_atom": -1.166, "structure_is_from": "the Materials Project"}], "energy_above_that_mixture_meV_per_atom": 27}, "notes_on_the_results": {"notes": ["Through its 6 Cl, Tl1 shares faces with 2 Tl, edges with 2 Tl, and corners with 4 Tl (Tl–Cl–Tl 108 to 118°) and 6 Pu. Through its 7 Cl, Tl2 shares a face with 1 Tl, edges with 4 Tl and 3 Pu, and corners with 6 Tl and 1 Pu. Through its 6 Cl, Pu shares edges with 6 Tl, and corners with 8 Tl.", "The magnetic order is undecided, since the lowest states are too close to rank with confidence. The spins lie 7.4 Å or more apart and hardly couple, so they would be paramagnetic at all but the lowest temperatures.", "Occupations of the f shells' natural orbitals, out of 1 for each spin, with U = 1 eV on Pu: Pu, majority 1.00, 0.99 × 4, 0.07 × 2 and minority 0.04 × 2, 0.03, 0.02, 0.01 × 2, 0.00. These 5f orbitals are found without spin–orbit coupling, which would mix them, so the real states are combinations of them.", "The electrons with a U may settle in several states, and this is the lowest that a search found in this cell.", "The band gap is indirect, from Γ to the zone-boundary point k = (0.5, 0.5, −0.5). Both edges of the gap belong to the majority spin. The least direct gap within one spin lies at Γ. Here k is in the reciprocal axes of the conventional cell."]}, "run_times": {"relaxation_and_ground_state": ["The learned potential PET-OMat, first guess at the structure, which DFT may not use (20 atoms): 12 s on 4 vCPUs (Intel Xeon).", "r²SCAN+U single point, 7 runs (spin-polarised): from 15 s to 73 s (both of those: 20 atoms, 18 k-points) on 16 vCPUs, summing to 4.4 min.", "r²SCAN+U single point, 5 runs (20 atoms, spin-polarised, light settings): from 62 s (12 k-points) to 81 s (18 k-points) on 4 vCPUs (Intel Xeon), summing to 5.7 min.", "r²SCAN+U search for the lowest filling of the orbitals, 2 runs (20 atoms, 4 k-points, spin-polarised, light settings): 76 to 77 s each on 4 vCPUs (Intel Xeon).", "r²SCAN+U relaxation, 4 runs (spin-polarised): from 3.0 min (20 atoms, 60 k-points, 2 steps) to 4.0 min (20 atoms, 72 k-points, 2 steps) on 16 vCPUs, summing to 15 min.", "r²SCAN+U single point with band energies, 3 runs (20 atoms, spin-polarised): from 27 s (12 k-points, bands at 16 k-points) to 2.6 min (72 k-points, bands at 69 k-points) on 16 vCPUs, summing to 5.5 min.", "r²SCAN+U+SOC single point with band energies, 2 runs (20 atoms, 12 k-points): 4.8 min (bands at 16 k-points) and 14 min (with a search for the band edges over many further k-points) on 16 vCPUs.", "Together these used 12 vCPU-hours."]}}